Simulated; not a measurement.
{"formula": "LaBi3Mn4O12", "space_group": "Pm", "property": "surface energy and work function", "of": {"face": "(1 0 0)", "terminations": ["2 O, with O at 0.78 Å beneath it as cut", "2 O, with O at 0.62 Å, LaBiMn2 at 1.11 Å, O at 1.58 Å, 2 O at 2.22 Å, 2 O at 2.69 Å and O at 3.35 Å beneath it as cut"]}, "method": {"name": "r²SCAN on a slab", "program": "dft", "known_error": "In our r²SCAN tests on four faces of Fe and Ni, work functions were 0.25 to 1.0 eV too low, and Fe's mean surface energy matched measurement; other magnets' are untested."}, "notes": ["The slab was started in the crystal's magnetic order, and no other was tried at the face.", "The surface stress is rough: in our test on one face of a metal, it went from 0.8 to 1.9 N/m with the mesh and the thickness.", "The moments are sizes, for each element's outermost atoms, however deep those lie. Each is within a sphere whose radius is about 0.4 of its atom's shortest bond, so a change in that bond at the face changes the value by that alone.", "The cut breaks 11.4 Bi–O (2.31 to 2.67 Å), 9.1 Mn–O (1.99 to 2.00 Å) and 2.3 La–O (2.43 Å) bonds per nm², for the two new faces together.", "The slab's two sides differ, so its energy and stress are their means, and any pair of numbers is in the order of the terminations.", "The slab's atoms weren't shaken in DFT, so any distortion that orders the orbitals at the face may have been missed. In our tests with a U on six faces whose ions have a choice of orbitals, shaking lowered two surface energies, by 12 and 23%.", "The slab is bare and stoichiometric. A learned potential (PET-OMat) chose its cut and starting positions, from which r²SCAN relaxed it, with its middle held. A reconstruction may have been missed, and no other thickness was tried.", "The values leave out spin–orbit coupling.", "The remaining notes are on the crystal's structure and ground state.", "Without a U, r²SCAN can turn an insulating oxide or halide with moments into a metal.", "r²SCAN can give a metal moments that are too large, or that the real one lacks, and can choose the wrong order."], "caution": "Some of these results are doubtful; see the notes after them.", "structure": {"cell": {"a": 5.45, "b": 7.797, "c": 5.616, "beta": 90.69}, "sites": [["La", "1a", -0.0061, 0, -0.0259], ["Bi", "1a", 0.4778, 0, 0.4797], ["Bi", "1b", 0.4912, 0.5, 0.381], ["Bi", "1b", 0.9767, 0.5, 0.879], ["Mn", "2c", 0.4839, 0.2509, 0.9324], ["Mn", "2c", 0.9851, 0.2511, 0.4324], ["O", "1a", 0.552, 0, 0.9124], ["O", "1a", 0.8968, 0, 0.417], ["O", "1b", 0.0718, 0.5, 0.4538], ["O", "1b", 0.3978, 0.5, 0.9619], ["O", "2c", 0.1892, 0.2149, 0.7261], ["O", "2c", 0.2758, 0.2056, 0.2326], ["O", "2c", 0.695, 0.2923, 0.6352], ["O", "2c", 0.7821, 0.2911, 0.1364]], "relaxed_in": "r²SCAN", "starting_structure": "a calculated one from the Alexandria database", "slab": {"atoms": 40, "thickness_A": 10.9, "surface_cell": {"a": 5.62, "b": 7.8, "gamma": 90.0}}}, "values": {"mean_surface_energy_J_per_m2": 0.88, "work_function_eV": [4.5, 4.33], "mean_tensile_surface_stress_averaged_over_directions_N_per_m": 1.6, "outer_atoms_move_out_from_slab_middle_A": [{"O": -0.14}, {"O": -0.16}], "moment_within_spheres_of_topmost_atoms_μB": [{"Mn": 3.35}, {"Mn": 3.28}], "their_moment_within_spheres_in_the_crystal_μB": [{"Mn": 3.47}, {"Mn": 3.35}]}, "ground_state": {"method": "r²SCAN", "program": "dft", "energy_above_hull_meV_per_atom": 40, "magnetic_order": "ferromagnetic", "kind_of_order_is_decided_in_this_method": false}, "notes_on_the_results": {"notes": ["In r²SCAN+U (U = 1.7 eV on Mn) the crystal has a gap of 0.29 eV. Here it's relaxed and cut without the U, which our slabs keep only for closed shells, or for magnets with a clear gap. The slab's d or f electrons may still have settled in other orbitals than the crystal's, which isn't checked directly.", "Another cut of this face gives 0.96 J/m², as the mean of its two sides.", "The remaining notes are on the crystal's structure and ground state.", "A state with opposed spins, which keeps the starting structure's unequal bonds, lies a little higher, and the real crystal may be in it. The gap depends on the magnetic order: on the k-points of the final runs in r²SCAN, an order with opposed spins at +16.5 meV per Mn has a gap of about 0.9 eV, where the given order has none."]}, "run_times": {"this_property": ["The learned potential PET-OMat, first guess at the structure, which DFT may not use (20 atoms): 11 s on 4 vCPUs (AMD EPYC).", "The learned potential PET-OMat, screening and relaxations of candidate slabs, 3 runs (at most 96 atoms): from 1.8 min (1 face) to 6.5 min (13 faces) on 16 vCPUs (AMD EPYC), summing to 12 min.", "r²SCAN relaxation in a fixed cell, 4 runs (40 atoms, spin-polarised, cell with vacuum): from 98 s (35 k-points, 8 steps) to 7.4 min (49 k-points, 10 steps) on 16 vCPUs, summing to 18 min.", "r²SCAN single point, 7 runs (spin-polarised): from 72 s (20 atoms, 840 k-points) to 3.2 min (40 atoms, 100 k-points, cell with vacuum) on 16 vCPUs (AMD EPYC), summing to 13 min.", "Together these used 11 vCPU-hours.", "These runs were for 4 cuts of its faces together."]}}